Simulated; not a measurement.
{"formula": "Eu(CO3)F", "space_group": "C2", "property": "band gap", "method": {"name": "HSE06, without phonons or spin–orbit coupling", "program": "dft", "known_error": "We have no test on trivalent europium, whose empty 4f level may set the gap, and in our tests on three chalcogenides of divalent europium, whose gaps start from 4f levels, HSE06 was 1 to 1.5 eV narrower than the measured gap."}, "notes": ["Whether the gap is direct is left open, since the calculated cell is nearly 2 copies of a smaller one, whose bands it folds together.", "HSE06 with spin–orbit coupling isn't set up here for magnets.", "Spin–orbit coupling, which is left out, splits a partly filled f shell, and may change this gap markedly.", "The remaining notes are on the crystal's structure and ground state.", "r²SCAN puts Eu's filled 4f levels too high, which narrows the gap of a compound of divalent Eu or closes it, and its volume can be 5% too small. It also binds trivalent Eu too weakly, by about 0.6 eV for each Eu atom beyond its usual error, in our test against measurement.", "r²SCAN can choose the wrong magnetic order, or give one to a crystal that really has none."], "caution": "The crystal's structure or ground state is in some doubt; see the notes after the results.", "structure": {"cell": {"a": 15.547, "b": 7.04, "c": 9.681, "beta": 128.35}, "sites": [["Eu", "4c", 0.0001, 0, 0.2515], ["Eu", "4c", 0.1635, 0.5082, 0.4276], ["Eu", "4c", 0.1639, 0.5082, 0.9293], ["C", "2a", 0, 0.2711, 0], ["C", "2b", 0, 0.2651, 0.5], ["C", "4c", 0.1999, 0.8725, 0.6997], ["C", "4c", 0.2007, 0.8713, 0.2007], ["O", "2a", 0, 0.0878, 0], ["O", "2b", 0, 0.0819, 0.5], ["O", "4c", 0.0027, 0.3502, 0.3868], ["O", "4c", 0.0026, 0.3573, 0.8869], ["O", "4c", 0.1488, 0.8189, 0.5414], ["O", "4c", 0.1498, 0.8182, 0.0423], ["O", "4c", 0.1655, 0.8391, 0.2879], ["O", "4c", 0.1649, 0.8411, 0.7875], ["O", "4c", 0.2079, 0.4621, 0.72], ["O", "4c", 0.2087, 0.4629, 0.2214], ["F", "4c", 0.0004, 0.6706, 0.7488], ["F", "4c", 0.167, 0.1719, 0.4159], ["F", "4c", 0.1668, 0.1721, 0.9182]], "relaxed_in": "r²SCAN", "starting_structure": "a guess, made by putting other elements into another crystal's structure, and relaxing or resizing it with learned potentials"}, "values": {"band_gap_eV": 2.25, "gap_type": null, "least_direct_gap_eV": null, "band_gap_with_spin_orbit_eV": null}, "ground_state": {"method": "r²SCAN", "program": "dft", "energy_above_hull_meV_per_atom": 0, "band_gap_eV": 0.17, "magnetic_order": "ferromagnetic", "kind_of_order_is_decided_in_this_method": false}, "notes_on_the_results": {"notes": ["The remaining notes are on the crystal's structure and ground state.", "The crystal's relaxation began in space group P-62m with 18 atoms in the primitive cell, and didn't keep that symmetry.", "Its Eu has a moment of about 6 μB, which marks it as trivalent, or nearly so. The real trivalent ion has no moment in its ground state, since its orbital moment, which is left out here, cancels its spin. r²SCAN also puts its one empty majority-spin 4f level at or just above the Fermi level, which closes any real gap or makes it far too narrow."]}, "run_times": {"this_property": ["HSE06 single point with band energies (36 atoms, 3×3×3 k-mesh, bands at 6 k-points, spin-polarised): 4.7 min on 16 vCPUs (Intel Xeon)."]}}